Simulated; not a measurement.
{"formula": "Ti2Ag", "space_group": "I4/mmm", "property": "shifts of the vibrations at Γ with pressure", "method": {"name": "harmonic modes at Γ, from force constants by perturbation theory in r²SCAN, in cells with 2% less and more volume, with the shape and atoms relaxed", "program": "The DFT code, with our own scripts for the modes and their slopes", "known_error": "In our only test on a metal, Sb, the slope was nearly twice the measured one, while in 14 insulators without moments, half of 62 measured slopes, all under 10 cm⁻¹ per GPa, were met within 0.4."}, "notes": ["A Grüneisen parameter is −d ln ν/d ln V, and a slope is that times the frequency over the bulk modulus, both at zero pressure and 0 K.", "In our tests, two codes' Grüneisen parameters differed by up to 0.15 for lines above 170 cm⁻¹, and mostly by up to 0.4 for those from 90 to 150, and none under 90 was compared. For a line near 90 cm⁻¹ that pressure softens fast, they were −5.9 and −4.4.", "The k-points can move a metal's low modes far: in our tests a denser mesh raised one by half in one metal, and made a large imaginary one real in another."], "caution": "Some of these results are doubtful; see the notes after them.", "values": {"highest_mode_slope_cm-1_per_GPa": 3.3, "highest_mode_gruneisen_parameter": 1.34, "least_gruneisen_parameter_of_modes_from_50_cm-1": 0.94, "modes": [{"frequency_cm-1": 129, "symmetry": "Eu", "allowed_in": "infrared", "gruneisen_parameter": 1.8, "slope_cm-1_per_GPa": 2.0, "kinetic_energy_and_motion": "Ti 53%, Ag 47%"}, {"frequency_cm-1": 157, "symmetry": "A2u", "allowed_in": "infrared", "gruneisen_parameter": 2.6, "slope_cm-1_per_GPa": 3.4, "kinetic_energy_and_motion": "Ti 53%, Ag 47%"}, {"frequency_cm-1": 238, "symmetry": "Eg", "allowed_in": "Raman", "gruneisen_parameter": 0.94, "slope_cm-1_per_GPa": 1.9, "kinetic_energy_and_motion": "Ti 100%"}, {"frequency_cm-1": 296, "symmetry": "A1g", "allowed_in": "Raman", "gruneisen_parameter": 1.34, "slope_cm-1_per_GPa": 3.3, "kinetic_energy_and_motion": "Ti 100%"}], "bulk_modulus_GPa": 121, "percent_change_of_axes_for_1_percent_of_volume": {"a": 0.35, "c": 0.3}}, "structure": {"cell": {"a": 2.936, "c": 11.888}, "sites": [["Ti", "4e", 0, 0, 0.3284], ["Ag", "2a", 0, 0, 0]], "relaxed_in": "r²SCAN", "starting_structure": "a calculated one from the Materials Project"}, "ground_state": {"method": "r²SCAN", "program": "dft", "energy_above_hull_meV_per_atom": 0, "magnetic_order": "none"}, "notes_on_the_results": {"notes": ["If it's really a metal, free electrons largely hide the infrared lines.", "A separate calculation of its harmonic spectrum, by frozen waves, found no imaginary mode at its own wavevectors."]}, "run_times": {"this_property": ["r²SCAN relaxation in a fixed cell, 7 runs (3 atoms, 4,096 k-points): from 6 s (1 step) to 17 s (3 steps) on 16 vCPUs (AMD EPYC), summing to 86 s.", "r²SCAN DFPT Γ-point phonons with their ground state, 3 runs (3 atoms, 4,096 k-points): 7.2 to 7.8 min each on 16 vCPUs (AMD EPYC), summing to 23 min.", "Together these used 6.4 vCPU-hours."]}}